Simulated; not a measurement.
{"formula": "C4H3N5O3", "space_group": "P2_1/c", "property": "effective masses", "method": {"name": "r²SCAN+rVV10 without spin–orbit coupling or phonons, as the bare bands' conductivity masses, averaged over each edge's carriers at 300 K", "program": "The DFT code and BoltzTraP2 26.3.1"}, "notes": ["A carrier's mass is the harmonic mean over directions.", "The distance to the next band is the least at one k-point, among the states within 0.1 eV of the edge.", "Coordinates of k are in the reciprocal axes of the conventional cell."], "caution": "The crystal's structure or ground state is in some doubt; see the notes after the results.", "values": {"electron_mass_mₑ": 8.4, "electron_masses_by_direction_mₑ": {"along b": 4.8, "at 7° from a": 8.0, "at 7° from the normal to the ab plane": 37}, "electron_density_of_states_mass_mₑ": 9.1, "effective_density_of_conduction_states_at_300_K_per_cm3": 6.9e+20, "conduction_bottom_at": "near k = (0, 0.43, 0)", "distance_to_the_next_conduction_band_eV": 0.0, "hole_mass_mₑ": 3.3, "hole_masses_by_direction_mₑ": {"along b": 1.5, "at 19° from [10−1]": 5.4, "at 13° from [101]": 17}, "hole_density_of_states_mass_mₑ": 3.9, "effective_density_of_valence_states_at_300_K_per_cm3": 2e+20, "valence_top_at": "Γ", "distance_to_the_next_valence_band_eV": 0.0}, "structure": {"cell": {"a": 8.542, "b": 5.676, "c": 14.363, "beta": 117.95}, "sites": [["C", "4e", 0.0533, 0.2034, 0.1915], ["C", "4e", 0.1307, 0.6283, 0.6041], ["C", "4e", 0.2877, 0.661, 0.59], ["C", "4e", 0.3949, 0.0407, 0.1353], ["H", "4e", 0.0718, 0.6079, 0.3426], ["H", "4e", 0.0325, 0.1138, 0.6651], ["H", "4e", 0.1142, 0.1966, 0.2774], ["O", "4e", -0.002, 0.7469, 0.579], ["O", "4e", 0.3634, 0.7746, 0.3214], ["O", "4e", 0.3798, 0.0664, 0.8954], ["N", "4e", 0.1668, 0.0905, 0.1555], ["N", "4e", 0.3136, 0.6613, 0.0411], ["N", "4e", 0.3273, 0.5053, 0.9978], ["N", "4e", 0.3213, 0.1863, 0.1738], ["N", "4e", 0.4387, 0.5876, 0.3595]], "relaxed_in": "r²SCAN+rVV10", "starting_structure": "a measured one from the Crystallography Open Database"}, "ground_state": {"method": "r²SCAN+rVV10", "program": "dft", "energy_above_hull_meV_per_atom": 561, "magnetic_order": "none"}, "notes_on_the_results": {"notes": ["The remaining notes are on the crystal's structure and ground state.", "Its volume ends 8% smaller than in the measured structure from which it began. The calculation leaves out thermal and zero-point expansion.", "In our tests on crystals of molecules, so narrow a gap in r²SCAN+rVV10 was typically 25 to 40% narrower than HSE06's, which may itself be too narrow."], "on_the_method": {"known_error": "We have no test on crystals of molecules or on bands as narrow as its electrons' and holes', whose masses depend strongly on the functional, and whose real carriers often hop as small polarons."}}, "run_times": {"this_property": ["r²SCAN+rVV10 single point with band energies, 6 runs (60 atoms, 18 k-points): from 18 s (bands at 1 k-point) to 3.0 min (bands at 320 k-points) on 16 vCPUs, summing to 8.1 min.", "BoltzTraP2, band interpolation and Boltzmann transport (60 atoms, 8 bands, 233 irreducible k-points): 4 s on 4 vCPUs (AMD EPYC).", "Together these used 2.2 vCPU-hours."]}}